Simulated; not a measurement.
{"formula": "K2SnTe3", "space_group": "Cmce", "property": "orbital make-up of the electronic states", "method": {"name": "r²SCAN+rVV10, with Löwdin's projections of the states", "program": "our DFT code", "known_error": "In our tests on 61 crystals, our DFT code and VASP agreed within 0.05 eV on a centre and 1 point on a share nine times in ten, but another choice of orbitals often changes a share by 10 to 60% of itself, and typically moves a centre by 0.1 eV, or by 0.3 for an early metal's d and 0.7 for a metal's p."}, "notes": ["Our DFT code projects the states on free atoms' orbitals, made orthogonal by Löwdin's method, and our own script averages over energy, so counts and shares are approximate.", "A shell's centre is the mean energy of the middle 80% of its filled states, over all its element's atoms, and its marks are the means around their 10% and 90% points. Its count includes its share of the bonds, so a formally empty shell has one too.", "Energies are from the valence-band top, and states are counted down to −17 eV. A shell may have gaps between its marks, so its centre is a mean and needn't be a level. Weight in a distant band can pull a mark far out, and the centre too.", "The shares of the highest filled and the lowest empty state are means over any states that are degenerate with them. Those within 0.3 eV can differ, since a flatter band nearby can outweigh that state.", "The rest of the states lies in shells that aren't named, such as most elements' outer s, or in no orbital, as between the atoms. Most metals' empty p shells aren't projected on, so their neighbours' counts and shares take in part of that weight.", "These states are calculated without spin–orbit coupling, which would split Sn 5p and Te 5p.", "The remaining notes are on the crystal's structure and ground state.", "The gap in r²SCAN+rVV10 is typically 20 to 30% too narrow, by our tests.", "With spin–orbit coupling a gap in r²SCAN+rVV10 is usually too narrow, so it needn't be nearer the real one than the gap without."], "caution": "The crystal's structure or ground state is in some doubt; see the notes after the results.", "values": {"filled_shells": {"K 3p": {"electrons_per_atom": 6.0, "centre_eV": -13.79, "lower_mark_eV": -13.9, "upper_mark_eV": -13.7}, "Sn 5s": {"electrons_per_atom": 1.4, "centre_eV": -7.4, "lower_mark_eV": -11.4, "upper_mark_eV": -5.2}, "Sn 5p": {"electrons_per_atom": 2.3, "centre_eV": null, "lower_mark_eV": null, "upper_mark_eV": -1.4}, "Te 5s": {"electrons_per_atom": 1.8, "centre_eV": -10.16, "lower_mark_eV": -11.3, "upper_mark_eV": -7.0}, "Te 5p": {"electrons_per_atom": 4.7, "centre_eV": -1.49, "lower_mark_eV": -3.8, "upper_mark_eV": -0.3}}, "shares_within_0.3_eV_of_the_valence_band_top_percent": {"Te 5p": 94, "Sn 5p": 2, "the rest": 3}, "shares_within_0.3_eV_of_the_conduction_band_bottom_percent": {"Te 5p": 57, "Sn 5s": 31, "Te 5s": 2, "the rest": 10}, "shares_of_the_highest_filled_state_percent": {"Te 5p": 97, "Sn 5p": 1, "the rest": 2}, "shares_of_the_lowest_empty_state_percent": {"Te 5p": 54, "Sn 5s": 33, "Te 5s": 1, "the rest": 12}}, "structure": {"cell": {"a": 23.043, "b": 8.608, "c": 8.645}, "sites": [["K", "8d", 0.0775, 0, 0], ["K", "8d", 0.2338, 0, 0], ["Sn", "8d", 0.415, 0, 0], ["Te", "8f", 0, 0.1689, 0.3308], ["Te", "16g", 0.1506, 0.1877, 0.6875]], "relaxed_in": "r²SCAN+rVV10", "starting_structure": "a measured one from the Crystallography Open Database"}, "ground_state": {"method": "r²SCAN+rVV10", "program": "our DFT code", "energy_above_hull_meV_per_atom": 0, "magnetic_order": "none"}, "notes_on_the_results": {"notes": ["Part of Sn 5p lies far down, among the s bands, which pull its lower mark down to −10.3 eV, and can pull its centre too, which comes out at −3.90 eV, so neither is given as a value.", "The highest energy at which K 3p holds most of the states is −13.62 eV, and the next band begins 1.75 eV above that.", "The remaining notes are on the crystal's structure and ground state.", "An estimate puts this formula's other structure higher. It rests on a stored DFT result in our DFT code's r²SCAN, shifted by a fit to the scale of our DFT code's r²SCAN+rVV10. Only the shift depends on a structure that a learned potential relaxed.", "The ground state's band edges weren't searched for again with spin–orbit coupling, so its gap with that may be too wide."]}, "run_times": {"this_property": ["Our DFT code, r²SCAN+rVV10 single point with density of states (24 atoms, 3×3×3 k-mesh, 7×7×7 k-mesh for the density of states): 85 s on 16 vCPUs (AMD EPYC)."]}}